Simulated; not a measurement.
{"fragment": "HCN", "formula": "CHN", "face": "Pt(111)", "about": "Part of a network of reactions for the thermal atomic layer deposition of Pt on itself. The slab was cut from the crystal at rev-vdW-DF2's lattice (a = 3.954 Å), and is 6.8 Å thick, with its lowest 50% of atoms held. In rev-vdW-DF2's tests of this slab with Cl, CO and an adatom, a finer k-mesh than the energies' moved an energy of adsorption by up to 0.02 eV (1.5%), a wider cell (where the site was the same) by 0.03 eV (1.7%), and more held layers by 0.04 eV (2.7%), where the percentages are of those energies' mean size.", "method": "Plane-wave PAW DFT. rev-vdW-DF2 made the structures and vibrations, from starts that learned potentials proposed, and r²SCAN+rVV10, optB88-vdW and RPBE are single points on those structures. optB88-vdW is close kin to rev-vdW-DF2, so their agreement shows little, and RPBE has no dispersion, so it binds large fragments too weakly. A star marks what is adsorbed. Each fragment is alone in its cell on a clean face, where a film that grows is crowded and rough. Energies are electronic, with no zero-point energy unless they say so. The slab is Pt76, with its lowest 38 atoms held, in a cell of 1.29 nm² by 22.5 Å, with a dipole correction. Its k-mesh is 2×2 shifted for structures and 3×3 shifted for energies, which are extrapolated from a Gaussian smearing of 0.2 eV. Each energy had a search for lower electronic states. rev-vdW-DF2's also tested for a magnet, and the other methods have spin only where it found one. Free molecules and solids were relaxed in rev-vdW-DF2 too, in cells and meshes of their own, and each method has one cutoff for them and the slab. Atoms count as bonded within 1.22 times the sum of their covalent radii plus 0.1 Å, and hollows of different stacking aren't told apart. Wavenumbers are with the slab held still, so by the reduced mass the stretch of a bond to one of its atoms is too low, by up to about half where that atom is much the lighter.", "search": "The learned potential PET-MAD relaxed 40 starts, which were made by docking it at random sites. It then tried 16 changes to the lowest. Another learned potential relaxed 96 more starts. DFT relaxed 3 of the proposed structures.", "known_errors": ["Against 9 binding energies of H, O and small molecules on Ru, Rh and Ir, derived from measurements, the mean absolute error was 0.33 eV (29% of the mean size) in rev-vdW-DF2, 0.49 (43%) in r²SCAN+rVV10, 0.33 (29%) in optB88-vdW and 0.29 (25%) in RPBE. In rev-vdW-DF2, all of them were too strong. RPBE's error is mostly that of NH₃ and two alkanes, which it binds too weakly or not at all. In rev-vdW-DF2, 7 differences between them of over 0.2 eV (0.61 on average) were 25% off, and 100% had the right sign. So rev-vdW-DF2 missed our pass mark (0.2 eV and 25%, with differences under 50% off and 85% right in sign). Trends between faces are barely tested. No measured case had a halogen, a precursor or a large ligand, or was on Mo or a compound.", "A random 75 early fragments were searched again, about three times as hard and from another seed. In rev-vdW-DF2 that found a state over 0.1 eV lower (3% of a mean formation energy) in 6 of them, by at most 0.8 eV. The larger ones among them had had about 50 to 65 starts on PET-MAD, where later ones have 112."], "adsorption_energy_eV": {"reaction": "HCN(g) → HCN*", "rev-vdW-DF2": -1.12, "r²SCAN+rVV10": -1.36, "optB88-vdW": -1.07, "RPBE": -0.47, "range": "0.89 eV, 89% of their mean size (0.29 eV without RPBE)", "signs": "agree"}, "formation_energy_eV": {"reaction": "CH4(g) + NH3(g) → HCN* + 3 H2(g)", "rev-vdW-DF2": 2.09, "r²SCAN+rVV10": 2.23, "optB88-vdW": 2.03, "RPBE": 2.73, "range": "0.70 eV, 31% of their mean size (0.20 eV without RPBE)", "signs": "agree"}, "desorption": {"about": "Whole, by detailed balance with an ideal gas, assuming that every collision sticks with no barrier, on 15 sites a nm². It may react sooner. The adsorbate's atoms vibrate harmonically on a rigid slab, with imaginary modes and those under 50 cm⁻¹ raised to that, which understates the entropy of what is loosely bound.", "°C": [200, 300, 400], "rev-vdW-DF2_zero_point_change_on_adsorbing_eV": 0.06, "free_energy_of_adsorption_at_10_Pa_eV": {"rev-vdW-DF2": [0.09, 0.33, 0.58], "r²SCAN+rVV10": [-0.15, 0.1, 0.34], "optB88-vdW": [0.15, 0.39, 0.64], "RPBE": [0.74, 0.99, 1.23]}, "log10_rate_constant_per_s": {"rev-vdW-DF2": [5.1, 7.1, 8.4], "r²SCAN+rVV10": [2.6, 5.0, 6.7], "optB88-vdW": [5.7, 7.6, 8.9], "RPBE": [12.1, 12.8, 13.3], "range": [9.5, 7.8, 6.6], "range_without_RPBE": [3.1, 2.6, 2.2]}}, "in_rev-vdW-DF2": {"bonded": "C to 1 Pt; N to 1 Pt", "bonds_to_the_slab_Å": {"C1–Pt(s)": [2.03], "N3–Pt(s)": [2.02]}, "own_bonds_Å": {"C1–H2": 1.1, "C1–N3": 1.25}, "bader_charge_e": -0.21, "bader_charges_e": {"C1": 0.64, "H2": 0.13, "N3": -0.98}, "work_function_eV": {"clean": 5.95, "with_it": 5.75}, "d_band_centre_of_the_bonded_atoms_when_clean_eV": -2.18, "largest_move_of_a_slab_atom_Å": 0.15, "wavenumbers_cm-1": "99 251 264 426 521 713 995 1585 3010", "poses_and_their_eV_above_it_on_the_structures_mesh": [["C to 1 Pt; N to 1 Pt", 0.0], ["C to 2 Pt; N to 2 Pt", 0.08]], "structure_Å": "C1 0.00 0.00 2.00; H2 -0.61 0.26 2.88; N3 1.14 -0.50 2.02; Pt(s) -0.76 0.35 0.15; Pt(s) 1.85 -0.78 0.15"}, "run_times": ["a search for a fragment's poses with the learned potential PET-MAD (79 atoms): 198 s on 16 vCPUs (Intel Xeon).", "relaxations with a learned potential, and not DFT (79 atoms): 9 s on one shared H100.", "rev-vdW-DF2 relaxation of a slab, 4 runs (76 to 79 atoms): 85 to 392 s each on 16 vCPUs (AMD EPYC, Intel Xeon).", "rev-vdW-DF2 single point on a slab, with a search for lower electronic states, 4 runs (76 to 79 atoms): 46 to 957 s each on 16 vCPUs (AMD EPYC, Intel Xeon).", "r²SCAN+rVV10 single point on a slab, with a search for lower electronic states, 2 runs (76 to 79 atoms): 208 to 275 s each on 16 vCPUs (AMD EPYC).", "optB88-vdW single point on a slab, with a search for lower electronic states, 2 runs (76 to 79 atoms): 71 to 130 s each on 16 vCPUs (AMD EPYC, Intel Xeon).", "RPBE single point on a slab, with a search for lower electronic states, 2 runs (76 to 79 atoms): 78 to 187 s each on 16 vCPUs (AMD EPYC, Intel Xeon).", "rev-vdW-DF2 force constants of an adsorbate by finite differences in the DFT code (79 atoms): 465 s on 16 vCPUs (Intel Xeon)."]}